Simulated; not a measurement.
{"formula": "Ba3GeSe5", "space_group": "Pnma", "property": "Bader charges", "method": {"name": "r²SCAN+rVV10, with Bader's analysis of the density", "program": "our DFT code", "known_error": "In our tests on over 100 crystals, our DFT code's and VASP's mean charges of an element differed by 0.01 e in the median, and by about 0.3 e at most, in perchlorates, where our DFT code's match a calculation with all the electrons."}, "notes": ["Sites are numbered by element in the order of the structure's list, and are given only where an element's atoms differ by 0.05 e or more.", "A Bader charge is not an oxidation state: in a salt it's usually smaller, and in an alloy it also counts how the atoms share the space.", "Our own script averages the atoms' charges, and gives any maximum of the density on a bond between two like atoms of a non-metal or metalloid to those atoms.", "The remaining notes are on the crystal's structure and ground state.", "The gap in r²SCAN+rVV10 is typically 20 to 30% too narrow, by our tests."], "structure": {"cell": {"a": 12.452, "b": 9.945, "c": 8.943}, "sites": [["Ba", "4c", 0.0177, 0.25, 0.1129], ["Ba", "8d", 0.1826, 0.0153, 0.5748], ["Ge", "4c", 0.3981, 0.25, 0.807], ["Se", "4c", 0.0033, 0.25, 0.4778], ["Se", "4c", 0.2117, 0.25, 0.8475], ["Se", "4c", 0.2633, 0.25, 0.3154], ["Se", "8d", 0.0557, 0.5575, 0.1755]], "relaxed_in": "r²SCAN+rVV10", "starting_structure": "a calculated one from the Open Quantum Materials Database"}, "values": {"mean_charges_e": {"Ba": 1.47, "Ge": 1.03, "Se": -1.09}, "charges_of_unlike_sites_e": {"Se1": -1.0, "Se2": -1.02, "Se3": -1.39, "Se4": -1.01}, "mean_basin_volumes_Å3": {"Ba": 27.7, "Ge": 14.1, "Se": 36.0}}, "ground_state": {"method": "r²SCAN+rVV10", "program": "our DFT code", "energy_above_hull_meV_per_atom": 3, "magnetic_order": "none"}, "run_times": {"this_property": ["Our DFT code, r²SCAN+rVV10 single point with Bader charges (36 atoms, 36 k-points): 36 s on 16 vCPUs (AMD EPYC)."]}}